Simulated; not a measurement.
{"formula": "CsAs4F13", "space_group": "I-4", "property": "phonon spectrum", "method": {"name": "harmonic phonons by finite displacements in r²SCAN", "program": "The DFT code for the forces and phonopy 4.13 for the dynamical matrices, with our own scripts for the force constants, their interpolation and the sums", "known_error": "In our tests of r²SCAN on insulators without moments, the highest optical frequency at Γ, without any longitudinal shift, was typically 1.3% from the measured one (91 crystals) and the entropy at 298 K 1.2% (62), with nine in ten within about 6 and 4%, but one soft polar mode was 30% too low. Those tests had phonopy's usual interpolation, and not this one, which hasn't been tested against measurement. It's least sure for the softest sound waves, which it can make too stiff or too soft, and so for the displacements, above all in layers, chains or molecules."}, "notes": ["The force constants are from frozen waves at 4 distinct wavevectors, on a superlattice that is at least 13 Å across.", "The LO–TO splitting is from Born charges and ε∞ found by perturbation theory with r²SCAN.", "The optical frequencies at Γ are without the shift of the longitudinal modes.", "The sums over the modes are given whether or not the crystal survives to each temperature, and leave out anharmonicity and thermal expansion.", "An instability between the calculated wavevectors could be missed, as could a weak one to a uniform strain.", "The Debye temperature is that of a Debye spectrum with the same mean frequency, and can lie far from the usual one, which rests on the sound waves.", "Wavevectors q are in the reciprocal axes of the conventional cell. After ≡ comes the shortest equivalent one.", "The remaining notes are on the crystal's structure and ground state.", "The gap of a halide in r²SCAN is typically 25 to 35% too narrow, by our tests."], "values": {"has_imaginary_modes": false, "highest_frequency_cm-1": 689, "optical_frequencies_at_gamma_cm-1": [42, 42, 52, 54, 55, 55, 61, 71, 74, 74, 77, 85, 85, 87, 92, 98, 110, 119, 119, 127, 129, 129, 131, 156, 190, 193, 193, 271, 274, 275, 275, 281, 290, 290, 290, 332, 336, 336, 346, 546, 546, 552, 570, 599, 611, 612, 612, 656, 666, 666, 681], "highest_longitudinal_frequency_at_gamma_cm-1": 688, "frequencies_at_zone_boundary_cm-1": {"q = (1/2, 1/2, 0)": [23, 31, 34, 42, 46, 47, 55, 59, 63, 65, 66, 72, 76, 79, 81, 84, 92, 93, 99, 107, 109, 116, 125, 127, 140, 143, 146, 189, 194, 213, 272, 273, 273, 279, 286, 287, 292, 298, 331, 339, 344, 344, 543, 550, 565, 575, 603, 604, 618, 627, 663, 664, 677, 689], "q = (1/2, 0, 1/2)": [27, 29, 41, 43, 45, 49, 57, 58, 61, 66, 68, 74, 76, 78, 81, 83, 85, 90, 101, 106, 109, 110, 128, 133, 138, 146, 148, 192, 193, 213, 271, 274, 274, 278, 285, 290, 293, 294, 332, 338, 341, 344, 544, 548, 555, 578, 604, 610, 614, 627, 660, 670, 677, 683], "q = (0, 0, 1) ≡ (1, 0, 0)": [33, 33, 43, 49, 51, 51, 57, 57, 57, 61, 70, 72, 72, 79, 79, 82, 93, 97, 101, 101, 109, 110, 128, 135, 135, 140, 146, 197, 199, 199, 271, 273, 275, 275, 282, 295, 295, 300, 331, 341, 341, 346, 542, 542, 562, 578, 602, 602, 627, 628, 663, 668, 681, 681]}, "dispersion_cm-1": {"(ζ, 0, 0)": {"ζ = 0": [0, 0, 0, 42, 52, 52, 54, 55, 59, 61, 71, 74, 77, 78, 85, 87, 87, 92, 98, 110, 119, 120, 127, 129, 131, 132, 156, 190, 193, 212, 271, 274, 275, 279, 281, 290, 290, 297, 332, 336, 346, 346, 546, 552, 570, 575, 599, 611, 612, 625, 656, 666, 681, 688], "ζ = 1/2*": [21, 27, 36, 39, 48, 51, 53, 57, 62, 67, 68, 71, 77, 78, 83, 87, 90, 91, 96, 108, 111, 113, 126, 131, 134, 141, 150, 193, 196, 206, 272, 272, 274, 276, 286, 290, 294, 297, 331, 338, 344, 346, 544, 547, 565, 576, 601, 605, 621, 626, 661, 666, 681, 685], "ζ = 1": [33, 33, 43, 49, 51, 51, 57, 57, 57, 61, 70, 72, 72, 79, 79, 82, 93, 97, 101, 101, 109, 110, 128, 135, 135, 140, 146, 197, 199, 199, 271, 273, 275, 275, 282, 295, 295, 300, 331, 341, 341, 346, 542, 542, 562, 578, 602, 602, 627, 628, 663, 668, 681, 681]}, "(ζ, ζ, 0)": {"ζ = 0": [0, 0, 0, 42, 52, 52, 54, 55, 59, 61, 71, 74, 77, 78, 85, 87, 87, 92, 98, 110, 119, 120, 127, 129, 131, 132, 156, 190, 193, 212, 271, 274, 275, 279, 281, 290, 290, 297, 332, 336, 346, 346, 546, 552, 570, 575, 599, 611, 612, 625, 656, 666, 681, 688], "ζ = 1/4*": [15, 18, 29, 40, 47, 50, 54, 58, 60, 67, 70, 73, 75, 79, 82, 86, 89, 93, 97, 108, 114, 118, 125, 128, 135, 137, 153, 191, 192, 212, 272, 273, 274, 279, 284, 288, 292, 298, 331, 338, 345, 345, 544, 551, 567, 576, 601, 607, 616, 626, 659, 666, 679, 688], "ζ = 1/2": [23, 31, 34, 42, 46, 47, 55, 59, 63, 65, 66, 72, 76, 79, 81, 84, 92, 93, 99, 107, 109, 116, 125, 127, 140, 143, 146, 189, 194, 213, 272, 273, 273, 279, 286, 287, 292, 298, 331, 339, 344, 344, 543, 550, 565, 575, 603, 604, 618, 627, 663, 664, 677, 689]}, "(0, 0, ζ)": {"ζ = 0": [0, 0, 0, 42, 42, 54, 55, 55, 58, 71, 74, 74, 77, 83, 85, 85, 91, 96, 98, 110, 119, 119, 129, 129, 130, 131, 156, 193, 193, 234, 271, 274, 275, 275, 282, 290, 290, 290, 332, 336, 336, 346, 546, 546, 563, 570, 611, 612, 612, 649, 656, 666, 666, 685], "ζ = 1/2*": [28, 28, 40, 40, 48, 56, 57, 59, 59, 61, 70, 74, 74, 78, 81, 81, 87, 93, 105, 105, 106, 110, 133, 136, 136, 137, 150, 193, 193, 212, 272, 275, 275, 276, 282, 292, 292, 296, 331, 339, 339, 345, 544, 544, 555, 580, 605, 605, 610, 639, 659, 675, 675, 678], "ζ = 1": [33, 33, 43, 49, 51, 51, 57, 57, 57, 61, 70, 72, 72, 79, 79, 82, 93, 97, 101, 101, 109, 110, 128, 135, 135, 140, 146, 197, 199, 199, 271, 273, 275, 275, 282, 295, 295, 300, 331, 341, 341, 346, 542, 542, 562, 578, 602, 602, 627, 628, 663, 668, 681, 681]}}, "density_of_states": {"bin_width_cm-1": 40, "percent_of_modes": [6, 20, 15, 9, 4, 2, 7, 8, 7, 0, 0, 0, 0, 5, 3, 7, 5, 2]}, "mean_frequency_cm-1": 256, "mean_frequency_by_element_cm-1": {"Cs": 57, "As": 218, "F": 283}, "debye_temperature_of_the_mean_frequency_K": 491, "widest_gap_cm-1": 196, "branch_groups": [{"branches": 27, "range_cm-1": [0, 156], "kinetic_energy_percent": {"F": 60, "As": 29, "Cs": 11}}, {"branches": 3, "range_cm-1": [189, 234], "kinetic_energy_percent": {"F": 91}}, {"branches": 8, "range_cm-1": [271, 300], "kinetic_energy_percent": {"F": 91}}, {"branches": 4, "range_cm-1": [331, 346], "kinetic_energy_percent": {"F": 82, "As": 18}}, {"branches": 4, "range_cm-1": [542, 582], "kinetic_energy_percent": {"F": 81, "As": 19}}, {"branches": 4, "range_cm-1": [599, 649], "kinetic_energy_percent": {"F": 78, "As": 22}}, {"branches": 4, "range_cm-1": [656, 689], "kinetic_energy_percent": {"F": 79, "As": 21}}], "zero_point_energy_meV_per_atom": 47.6, "vibrational_free_energy_meV_per_atom": {"50 K": 46, "100 K": 41, "200 K": 22, "298 K": -7, "600 K": -134, "1000 K": -360}, "vibrational_entropy_J_per_K_mol_atoms": {"50 K": 5.8, "100 K": 13.2, "200 K": 24.2, "298 K": 32.1, "600 K": 47.9, "1000 K": 60.2}, "isochoric_heat_capacity_J_per_K_mol_atoms": {"50 K": 8.2, "100 K": 13.2, "200 K": 18.4, "298 K": 21.0, "600 K": 23.7, "1000 K": 24.5}, "isochoric_specific_heat_at_298_K_J_per_g_K": 0.557, "mean_on_site_force_constant_N_per_m": {"Cs": 32, "As": 422, "F": 139}, "rms_displacement_along_one_axis_at_298_K_Å": {"Cs": 0.192, "As": 0.159, "F": 0.202}, "rms_displacement_along_one_axis_at_0_K_Å": {"Cs": 0.054, "As": 0.052, "F": 0.08}, "rms_displacement_by_axis_at_298_K_Å": {"Cs": {"c": 0.146, "perpendicular to c": 0.212}, "As": {"c": 0.166, "perpendicular to c": 0.155}, "F": {"c": 0.202, "perpendicular to c": 0.202}}}, "structure": {"cell": {"a": 9.503, "c": 6.759}, "sites": [["Cs", "2a", 0, 0, 0], ["As", "8g", 0.0137, 0.3055, 0.4844], ["F", "2c", 0, 0.5, 0.25], ["F", "8g", 0.0764, 0.1658, 0.6367], ["F", "8g", 0.0835, 0.6463, 0.9237], ["F", "8g", 0.1141, 0.2409, 0.2885]], "relaxed_in": "r²SCAN", "starting_structure": "a measured one from the Crystallography Open Database"}, "ground_state": {"method": "r²SCAN", "program": "dft", "energy_above_hull_meV_per_atom": 0, "magnetic_order": "none"}, "notes_on_the_results": {"notes": ["For the interpolation, each force constant, apart from the dipoles' part, which is summed by Ewald's method, is shared among its pair's periodic images, with weights that fall as the seventh power of their distance, and the shares are then adjusted to meet Born and Huang's conditions of rotational invariance and zero stress. That leaves the modes at the superlattice's own wavevectors as they were calculated.", "The zone's boundary is listed only where a wave doubles the cell. The softest mode there has 44% of its kinetic energy on As, 39% on F and 16% on Cs. F moves furthest.", "The dispersion's lines are in the reciprocal axes of the conventional cell, and run from Γ up to the wave that doubles the primitive cell. A point with * is interpolated, which is least sure for the lowest branches, and can make a real mode imaginary, or an imaginary one real. At ζ = 0 the longitudinal modes have their shift for that direction."]}, "run_times": {"this_property": ["r²SCAN single point, 29 runs (18 atoms, 32 k-points): 15 to 20 s each on 4 vCPUs (AMD EPYC), summing to 8.3 min.", "r²SCAN single point, 95 runs (36 atoms, 16 k-points): 9 to 15 s each on 16 vCPUs (AMD EPYC), summing to 19 min.", "r²SCAN DFPT permittivity and Born charges with their ground state (18 atoms, 32 k-points, further k-points of its own for the field's response): 12 s on 16 vCPUs (AMD EPYC).", "phonopy, phonon spectrum and thermal properties from given force constants (18 atoms): 8 s on 4 vCPUs (AMD EPYC).", "phonopy, phonon spectrum and thermal properties from given force constants (18 atoms): 55 s on 1 vCPU (Intel Xeon).", "phonopy, phonon density of states from given force constants (18 atoms): 23 s on 1 vCPU (Intel Xeon).", "phonopy, phonon dispersion from given force constants (18 atoms): 1 s on 1 vCPU (Intel Xeon).", "Together these used 5.6 vCPU-hours."]}}